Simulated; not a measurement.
{"formula": "Hg2SeS", "space_group": "P3m1", "property": "Bader charges", "method": {"name": "r²SCAN+rVV10, with Bader's analysis of the density", "program": "our DFT code", "known_error": "In our tests on over 100 crystals, our DFT code's and VASP's mean charges of an element differed by 0.01 e in the median, and by about 0.3 e at most, in perchlorates, where our DFT code's match a calculation with all the electrons."}, "notes": ["Sites are numbered by element in the order of the structure's list, and are given only where an element's atoms differ by 0.05 e or more.", "A Bader charge is not an oxidation state: in a salt it's usually smaller, and in an alloy it also counts how the atoms share the space.", "Our own script averages the atoms' charges, and gives any maximum of the density on a bond between two like atoms of a non-metal or metalloid to those atoms.", "Electrons between the atoms, as in an electride, count as an atom's unless the density has a maximum there.", "The values leave out spin–orbit coupling."], "caution": "The crystal's structure or ground state is in some doubt; see the notes after the results.", "structure": {"cell": {"a": 4.251, "c": 6.971}, "sites": [["Hg", "1a", 0, 0, 0], ["Hg", "1b", "1/3", "2/3", 0.4777], ["Se", "1a", 0, 0, 0.6174], ["S", "1b", "1/3", "2/3", 0.1117]], "relaxed_in": "r²SCAN+rVV10", "starting_structure": "a calculated one from the Alexandria database"}, "values": {"mean_charges_e": {"Hg": 0.51, "Se": -0.44, "S": -0.59}, "charges_of_unlike_sites_e": {"Hg1": 0.56, "Hg2": 0.47}, "mean_basin_volumes_Å3": {"Hg": 26.2, "Se": 29.9, "S": 26.7}}, "ground_state": {"method": "r²SCAN+rVV10", "program": "our DFT code", "energy_above_hull_meV_per_atom": 43, "magnetic_order": "none"}, "notes_on_the_results": {"notes": ["The remaining notes are on the crystal's structure and ground state.", "Another structure of this formula, one from the Materials Project in space group P-4m2, lies 5 meV per atom below the crystal.", "The ground state's bands, in r²SCAN+rVV10, touch or overlap only slightly, and that functional can close a real gap."]}, "run_times": {"this_property": ["Our DFT code, r²SCAN+rVV10 single point with Bader charges (4 atoms, 2,304 k-points): 19 s on 4 vCPUs (AMD EPYC)."]}}